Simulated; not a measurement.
{"formula": "SiBrCl", "space_group": "Cc", "property": "relaxed structure and formation energy", "method": {"name": "r²SCAN+rVV10", "program": "dft", "known_error": "On crystals of molecules or chains in our tests, it missed measured formation enthalpies by 0.07 eV per atom and volumes by 3% on average. Its competing phases and elements may have used any of our builds. Put on one zero, their energies agreed within 0.13 meV per atom in nine of ten, but about one magnetic run in fifty ended in another state."}, "notes": ["A learned potential took the relaxation's first steps, and DFT finished it. No distortion of lower symmetry was looked for, except any that an order of spins or orbitals brings, so the crystal may be unstable against one.", "The hull is built from a list of measured and predicted phases of these elements, in the same method. Most of those were relaxed by a learned potential and then loosely by DFT, which in a few left the potential's cell as it was.", "Our list of phases has no other structure of this formula, so none was compared.", "The gap of a halide in r²SCAN+rVV10 is typically 25 to 35% too narrow, by our tests."], "values": {"formation_energy_eV_per_atom": -0.918, "energy_above_hull_meV_per_atom": 77, "cohesive_energy_eV_per_atom": 3.45, "band_gap_eV": 2.05, "gap_is_direct": true, "least_direct_gap_eV": 2.05, "density_g_per_cm3": 2.48, "volume_Å3_per_atom": 31.99, "magnetic_order": "none", "dimensions_of_bonding": 1, "is_polar": true, "nearest_neighbours_Å": {"Si–Cl": 2.05, "Si–Br": 2.21}, "neighbours": {"Si": "1 Cl at 2.05 Å, 1 Br at 2.21 Å and 2 Si at 2.35 Å", "Br": "1 Si at 2.21 Å", "Cl": "1 Si at 2.05 Å"}, "lowest_mixture_of_other_formulas": [{"formula": "SiBr4", "space_group": "Pa-3", "share_of_atoms": 0.417, "formation_energy_eV_per_atom": -0.888, "structure_is_from": "the Materials Project"}, {"formula": "SiCl4", "space_group": "P2_1/c", "share_of_atoms": 0.417, "formation_energy_eV_per_atom": -1.5, "structure_is_from": "the Materials Project"}, {"formula": "Si", "share_of_atoms": 0.167}], "energy_above_that_mixture_meV_per_atom": 77}, "structure": {"cell": {"a": 6.947, "b": 14.488, "c": 3.964, "beta": 105.84}, "sites": [["Si", "4a", 0, 0.0438, 0], ["Br", "4a", 0.269, 0.1327, 0.1251], ["Cl", "4a", 0.2442, 0.3778, 0.3797]], "relaxed_in": "r²SCAN+rVV10", "before_relaxation": {"source": "a calculated one from the Alexandria database", "space_group": "Cc", "cell": {"a": 7.614, "b": 15.604, "c": 4.047, "beta": 105.94}, "sites": [["Si", "4a", 0, 0.0407, 0], ["Br", "4a", 0.2481, 0.1237, 0.1293], ["Cl", "4a", 0.2675, 0.3843, 0.3799]]}}, "notes_on_the_results": {"notes": ["The strongest bonds, judged by their lengths, form chains, and the shortest contact between those is Br–Cl at 3.69 Å.", "The formation energy is relative to diamond Si, solid Br₂ and Cl₂ molecules.", "No moments survive from a start with parallel spins.", "The band gap is direct, at the zone-boundary point k = (0, 1, 0). Here k is in the reciprocal axes of the conventional cell."]}, "run_times": {"relaxation_and_ground_state": ["The learned potential PET-MAD, first guess at the structure, which DFT may not use (6 atoms): 15 s on 4 vCPUs (Intel Xeon).", "r²SCAN+rVV10 single point (6 atoms, 48 k-points, spin-polarised): 14 s on 4 vCPUs (Intel Xeon).", "r²SCAN+rVV10 relaxation (6 atoms, 48 k-points, 8 steps): 18 s on 4 vCPUs (Intel Xeon).", "r²SCAN+rVV10 relaxation (6 atoms, 240 k-points, 5 steps): 11 s on 16 vCPUs (Intel Xeon).", "r²SCAN+rVV10 single point with band energies, 2 runs (6 atoms, 48 k-points): 9 s (bands at 5 k-points) and 28 s (bands at 119 k-points) on 4 vCPUs (Intel Xeon).", "Together these used 8.5 vCPU-minutes."]}}